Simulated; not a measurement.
{"formula": "NiS", "space_group": "P6_3/mmc", "property": "relaxed structure and ground state", "method": {"name": "r²SCAN", "program": "VASP 6.6.1", "in_general": "The crystal is relaxed with density functional theory in VASP, a plane-wave PAW code, using r²SCAN, a meta-GGA functional, with spin. DFT starts from a learned potential's guess (PET-MAD or PET-OMat) where that lies near the starting structure, and from the starting structure too where the guess goes far. A few collinear magnetic orders are tried wherever a moment survives, and the relaxation keeps the starting symmetry unless such an order lowers it. All this is at 0 K, for perfectly ordered crystals, without zero-point energy, spin–orbit coupling, a Hubbard U or long-range dispersion forces. VASP gives the energies, forces and stresses, and our own optimiser moves the atoms and the cell, with the stress corrected for the finite cutoff."}, "values": {"volume_Å3_per_atom": 14.07, "density_g_per_cm3": 5.36, "formation_energy_eV_per_atom": -0.491, "cohesive_energy_eV_per_atom": 4.27, "band_gap_eV": 0.71, "least_direct_gap_eV": 1.03, "magnetic_order": "antiferromagnetic", "net_spin_moment_μB_per_formula_unit": 0.0, "largest_atomic_spin_moment_μB": 1.22}, "structure": {"cell": {"a": 3.469, "c": 5.401}, "sites": [["Ni", "2a", 0, 0, 0], ["S", "2c", "1/3", "2/3", 0.25]], "relaxed_in": "r²SCAN", "starting_structure": "a measured one from the Crystallography Open Database", "before_relaxation": {"space_group": "P6_3/mmc", "cell": {"a": 3.439, "c": 5.351}, "sites": [["Ni", "2a", 0, 0, 0], ["S", "2c", "1/3", "2/3", 0.25]]}}, "measured": ["Measured at 300 K: a = 3.439 Å and c = 5.351 Å (Trahan et al., Physical Review B, 1970; COD 9009240). The relaxed volume is 2.7% larger."], "notes_on_the_results": {"notes": ["Relaxed NiS: space group P6_3/mmc, 4 atoms in the primitive cell, 14.07 Å³ per atom, 5.36 g/cm³", "Neighbours: Ni has 6 S at 2.42 Å and 2 Ni at 2.70 Å [NiS₆ octahedron]. S has 6 Ni at 2.42 Å.", "Formation energy: −0.491 eV per atom, from ferromagnetic fcc Ni (space group Fm-3m) and orthorhombic S₈ (space group Fddd).", "Magnetism: antiferromagnetic, with no net moment. Spins are opposed in all of the Ni–Ni pairs at 2.70 Å and in none at 3.47 Å. The spins form alternating (001) layers, 2.7 Å apart. The moments within atomic spheres, whose radii are about 0.4 of each atom's shortest bond and so grow with it, are Ni ±1.22 μB.", "This is the lowest state found from ten collinear starts. On the structure relaxed from parallel spins, rougher runs with fewer k-points give the states these energies in meV per Ni, by the share of Ni–Ni pairs that are opposed: this order (all at 2.68 Å, none at 3.43 Å, all at 4.35 Å and none at 5.94 Å), −268; half at 2.68 Å, none at 3.43 Å, half at 4.35 Å and none at 5.94 Å, −153; half at 2.68 Å, 2/3 at 3.43 Å, half at 4.35 Å and 1/3 at 5.94 Å, −131; none at 2.68 Å, 2/3 at 3.43 Å, 2/3 at 4.35 Å and 2/3 at 5.94 Å, −130; parallel (0.9 μB on Ni), 0. With each relaxed and with the full k-points, this state lies 277 meV per Ni below parallel spins. The list leaves out further states, from −121 up. In the list, the states at −153, −131, −130 and 0 are metals.", "Band gap (r²SCAN): 0.71 eV, indirect, from A to a point near k = (0.25, 0, 0.39). The least direct gap is 1.03 eV, at a point near k = (0.2, 0, 0.43). Here k is in the reciprocal axes of the conventional cell."]}, "run_times": {"this_calculation": ["VASP, r²SCAN single point, 11 runs: from 53 s (4 atoms, 486 k-points, light settings) to 16 min (4 atoms, 600 k-points, spin-polarised, light settings) on 4 vCPUs, summing to 70 min.", "VASP, r²SCAN single point, 3 runs (16 atoms, 216 k-points, spin-polarised, light settings): 7.0 to 14 min each on 16 vCPUs (AMD EPYC), summing to 31 min.", "The learned potential PET-OMat, finite-difference Hessian to precondition DFT's relaxation, 5 runs: from 7 s to 8 s (both of those: 4 atoms) on 4 vCPUs (Intel Xeon), summing to 37 s.", "VASP, r²SCAN relaxation, 3 runs (4 atoms, spin-polarised): from 98 s (245 k-points, 2 steps) to 19 min (486 k-points, 4 steps) on 4 vCPUs, summing to 32 min.", "VASP, r²SCAN relaxation, 2 runs (spin-polarised): 6.4 min (4 atoms, 2,560 k-points, 2 steps) and 9.0 min (8 atoms, 90 k-points, 5 steps) on 16 vCPUs (AMD EPYC).", "VASP, r²SCAN single point with band energies (4 atoms, 486 k-points, bands at 342 k-points, spin-polarised): 3.0 min on 16 vCPUs (AMD EPYC).", "Together these used 20 vCPU-hours."]}}